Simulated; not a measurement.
{"formula": "Li6Fe5O12", "space_group": "C2", "property": "Bader charges", "method": {"name": "r²SCAN+U (U = 2.5 eV on Fe), with Bader's analysis of the density", "program": "our DFT code", "known_error": "In our tests on over 100 crystals, our DFT code's and VASP's mean charges of an element differed by 0.01 e in the median, and by about 0.3 e at most, in perchlorates, where our DFT code's match a calculation with all the electrons."}, "notes": ["A Bader charge is not an oxidation state: in a salt it's usually smaller, and in an alloy it also counts how the atoms share the space.", "Our own script averages the atoms' charges, and gives any maximum of the density on a bond between two like atoms of a non-metal or metalloid to those atoms.", "The remaining notes are on the crystal's structure and ground state.", "In our tests on oxides, the gap in r²SCAN with a U missed measured ones by 0.5 eV on average, and was about as often too wide as too narrow.", "r²SCAN+U can choose the wrong magnetic order, or give one to a crystal that really has none."], "values": {"mean_charges_e": {"Li": 0.9, "Fe": 1.93, "O": -1.25}, "mean_basin_volumes_Å3": {"Li": 2.8, "Fe": 7.1, "O": 13.0}}, "structure": {"cell": {"a": 5.267, "b": 8.507, "c": 9.391, "beta": 97.49}, "sites": [["Li", "2a", 0, 0, 0], ["Li", "2a", 0, 0.3316, 0], ["Li", "4c", 0.2317, 0.1672, 0.2389], ["Li", "4c", 0.2496, 0.847, 0.2438], ["Fe", "2a", 0, 0.6786, 0], ["Fe", "2b", 0, 0.1868, 0.5], ["Fe", "2b", 0, 0.8295, 0.5], ["Fe", "4c", 0.2433, 0.508, 0.2499], ["O", "4c", 0.0667, 0.0096, 0.3632], ["O", "4c", 0.0759, 0.5114, 0.8642], ["O", "4c", 0.1219, 0.8289, 0.8848], ["O", "4c", 0.1462, 0.1544, 0.8751], ["O", "4c", 0.1552, 0.3406, 0.3706], ["O", "4c", 0.1656, 0.6855, 0.3838]], "relaxed_in": "r²SCAN+U (U = 2.5 eV on Fe)", "starting_structure": "a calculated one from the Materials Project"}, "ground_state": {"method": "r²SCAN+U", "program": "our DFT code", "energy_above_hull_meV_per_atom": 43, "magnetic_order": "ferrimagnetic"}, "run_times": {"this_property": ["Our DFT code, r²SCAN+U single point with Bader charges (23 atoms, 196 k-points, spin-polarised): 1.8 min on 16 vCPUs (Intel Xeon)."]}}